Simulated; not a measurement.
{"formula": "Sr2BiAlS5", "space_group": "Cmc2_1", "property": "Raman spectrum", "method": {"name": "harmonic modes at Γ, from force constants, Born charges and Raman tensors by perturbation theory in r²SCAN, with Placzek's formula for a powder's areas at 532 nm and 300 K, off resonance", "program": "The DFT code, with our own scripts for the modes, their symmetries and their areas", "known_error": "In our tests on 40 insulators, half of 110 measured Raman lines were met within 1.4%, and nine in ten within 7%; the line of largest area was the one that is measured strongest in 8 of 10 crystals (whose spectra we took from memory), and no efficiency was set against a measured one."}, "notes": ["Strongest means of largest area. Widths aren't calculated, and a narrow line may stand taller.", "Only a few kinds of bond are examined in naming a mode's motion, so it may also stretch others.", "Polar modes are given at their transverse frequencies, with only the Raman area that is scattered within about 15 cm⁻¹ of those. Their longitudinal and oblique waves scatter at other frequencies, and are left out of the lines, the total and the shares.", "The vibrations are calculated without spin–orbit coupling, which can shift them with such heavy atoms.", "Stability away from Γ wasn't calculated.", "The remaining notes are on the crystal's structure and ground state.", "Without spin–orbit coupling, the gap in r²SCAN of a compound of Pb, Bi or Po can be far wider than the real one, as it is in PbTe and Bi₂Te₃.", "With spin–orbit coupling a gap in r²SCAN is usually too narrow, so it needn't be nearer the real one than the gap without."], "caution": "Some of these results are doubtful; see the notes after them.", "structure": {"cell": {"a": 3.971, "b": 17.741, "c": 12.581}, "sites": [["Sr", "4a", 0, 0.1115, 0], ["Sr", "4a", 0, 0.1262, 0.3504], ["Bi", "4a", 0, 0.2032, 0.646], ["Al", "4a", 0, 0.4505, 0.263], ["S", "4a", 0, 0.0245, 0.6716], ["S", "4a", 0, 0.2867, 0.9951], ["S", "4a", 0, 0.3271, 0.31], ["S", "4a", 0, 0.3484, 0.6729], ["S", "4a", 0, 0.4919, 0.9184]], "relaxed_in": "r²SCAN", "starting_structure": "a calculated one from the Alexandria database"}, "values": {"lines_allowed_by_symmetry": 51, "strongest_line_cm-1": 289, "strongest_line_percent_of_area": 22, "strongest_line_efficiency_1e-9_per_cm_per_sr": 880, "total_efficiency_1e-9_per_cm_per_sr": 4000, "lines": [{"frequency_cm-1": 38, "symmetry": "A1", "area_percent_of_strongest": null, "kinetic_energy_and_motion": "Bi 47%, S 42%"}, {"frequency_cm-1": 44, "symmetry": "A2", "area_percent_of_strongest": null, "kinetic_energy_and_motion": "Bi 94%"}, {"frequency_cm-1": 53, "symmetry": "B2", "area_percent_of_strongest": "<1", "kinetic_energy_and_motion": "Bi 62%, Sr 26%"}, {"frequency_cm-1": 59, "symmetry": "A1", "area_percent_of_strongest": 9, "kinetic_energy_and_motion": "Sr 78%, S 19%"}, {"frequency_cm-1": 60, "symmetry": "B1", "area_percent_of_strongest": 4, "kinetic_energy_and_motion": "Bi 60%, Sr 28%"}, {"frequency_cm-1": 76, "symmetry": "B2", "area_percent_of_strongest": 2, "kinetic_energy_and_motion": "Sr 49%, S 36%"}, {"frequency_cm-1": 77, "symmetry": "A2", "area_percent_of_strongest": 7, "kinetic_energy_and_motion": "Sr 79%, S 17%"}, {"frequency_cm-1": 79, "symmetry": "A1", "area_percent_of_strongest": 18, "kinetic_energy_and_motion": "Bi 39%, Sr 34%, S 24%"}, {"frequency_cm-1": 80, "symmetry": "A2", "area_percent_of_strongest": 7, "kinetic_energy_and_motion": "Sr 83%"}, {"frequency_cm-1": 81, "symmetry": "B2", "area_percent_of_strongest": 2, "kinetic_energy_and_motion": "Sr 64%, Bi 18%, S 17%"}, {"frequency_cm-1": 93, "symmetry": "A1", "area_percent_of_strongest": 11, "kinetic_energy_and_motion": "S 38%, Sr 38%, Bi 18%"}, {"frequency_cm-1": 94, "symmetry": "A1", "area_percent_of_strongest": 11, "kinetic_energy_and_motion": "Sr 44%, S 38%"}, {"frequency_cm-1": 98, "symmetry": "B1", "area_percent_of_strongest": 4, "kinetic_energy_and_motion": "Sr 83%"}, {"frequency_cm-1": 103, "symmetry": "B2", "area_percent_of_strongest": "<1", "kinetic_energy_and_motion": "Sr 59%, Bi 24%, S 17%"}, {"frequency_cm-1": 108, "symmetry": "B1", "area_percent_of_strongest": 3, "kinetic_energy_and_motion": "S 54%, Sr 36%"}, {"frequency_cm-1": 110, "symmetry": "B2", "area_percent_of_strongest": 2, "kinetic_energy_and_motion": "Sr 48%, S 33%"}, {"frequency_cm-1": 113, "symmetry": "A2", "area_percent_of_strongest": 4, "kinetic_energy_and_motion": "S 69%, Al 21%"}, {"frequency_cm-1": 118, "symmetry": "A1", "area_percent_of_strongest": 3, "kinetic_energy_and_motion": "Sr 61%, S 26%"}, {"frequency_cm-1": 120, "symmetry": "B2", "area_percent_of_strongest": 2, "kinetic_energy_and_motion": "S 50%, Sr 19%, Al 19%"}, {"frequency_cm-1": 133, "symmetry": "B1", "area_percent_of_strongest": 5, "kinetic_energy_and_motion": "S 74%, Al 20%"}, {"frequency_cm-1": 141, "symmetry": "A1", "area_percent_of_strongest": 4, "kinetic_energy_and_motion": "Sr 74%"}, {"frequency_cm-1": 144, "symmetry": "B2", "area_percent_of_strongest": 2, "kinetic_energy_and_motion": "Sr 68%, S 24%"}, {"frequency_cm-1": 150, "symmetry": "A2", "area_percent_of_strongest": 20, "kinetic_energy_and_motion": "S 73%"}, {"frequency_cm-1": 166, "symmetry": "A1", "area_percent_of_strongest": 9, "kinetic_energy_and_motion": "S 72%"}, {"frequency_cm-1": 171, "symmetry": "B2", "area_percent_of_strongest": 6, "kinetic_energy_and_motion": "S 81%"}, {"frequency_cm-1": 174, "symmetry": "A1", "area_percent_of_strongest": 13, "kinetic_energy_and_motion": "S 80%"}, {"frequency_cm-1": 182, "symmetry": "B2", "area_percent_of_strongest": 19, "kinetic_energy_and_motion": "S 83%"}, {"frequency_cm-1": 184, "symmetry": "B1", "area_percent_of_strongest": "<1", "kinetic_energy_and_motion": "S 94%"}, {"frequency_cm-1": 187, "symmetry": "A2", "area_percent_of_strongest": 17, "kinetic_energy_and_motion": "S 88%"}, {"frequency_cm-1": 191, "symmetry": "A2", "area_percent_of_strongest": 2, "kinetic_energy_and_motion": "S 91%"}, {"frequency_cm-1": 195, "symmetry": "A1", "area_percent_of_strongest": 17, "kinetic_energy_and_motion": "S 81%"}, {"frequency_cm-1": 198, "symmetry": "B1", "area_percent_of_strongest": 4, "kinetic_energy_and_motion": "S 81%"}, {"frequency_cm-1": 202, "symmetry": "B2", "area_percent_of_strongest": 2, "kinetic_energy_and_motion": "S 86%"}, {"frequency_cm-1": 213, "symmetry": "A1", "area_percent_of_strongest": 3, "kinetic_energy_and_motion": "S 87%"}, {"frequency_cm-1": 218, "symmetry": "A2", "area_percent_of_strongest": "<1", "kinetic_energy_and_motion": "S 95%"}, {"frequency_cm-1": 218, "symmetry": "B2", "area_percent_of_strongest": 3, "kinetic_energy_and_motion": "S 91%"}, {"frequency_cm-1": 222, "symmetry": "B1", "area_percent_of_strongest": 9, "kinetic_energy_and_motion": "S 98%"}, {"frequency_cm-1": 249, "symmetry": "B2", "area_percent_of_strongest": 11, "kinetic_energy_and_motion": "S 88%"}, {"frequency_cm-1": 249, "symmetry": "A1", "area_percent_of_strongest": 19, "kinetic_energy_and_motion": "S 95%"}, {"frequency_cm-1": 251, "symmetry": "A1", "area_percent_of_strongest": 18, "kinetic_energy_and_motion": "S 98%"}, {"frequency_cm-1": 273, "symmetry": "B2", "area_percent_of_strongest": "<1", "kinetic_energy_and_motion": "S 91%"}, {"frequency_cm-1": 288, "symmetry": "B2", "area_percent_of_strongest": 14, "kinetic_energy_and_motion": "S 94%"}, {"frequency_cm-1": 289, "symmetry": "A1", "area_percent_of_strongest": 100, "kinetic_energy_and_motion": "S 94%"}, {"frequency_cm-1": 311, "symmetry": "A1", "area_percent_of_strongest": 38, "kinetic_energy_and_motion": "S 93%"}, {"frequency_cm-1": 312, "symmetry": "B2", "area_percent_of_strongest": 7, "kinetic_energy_and_motion": "S 95%"}, {"frequency_cm-1": 344, "symmetry": "A2", "area_percent_of_strongest": 2, "kinetic_energy_and_motion": "Al 53%, S 47%; stretches Al–S"}, {"frequency_cm-1": 345, "symmetry": "B1", "area_percent_of_strongest": "<1", "kinetic_energy_and_motion": "Al 54%, S 46%; stretches Al–S"}, {"frequency_cm-1": 420, "symmetry": "B2", "area_percent_of_strongest": 5, "kinetic_energy_and_motion": "Al 63%, S 36%; stretches Al–S"}, {"frequency_cm-1": 428, "symmetry": "A1", "area_percent_of_strongest": 15, "kinetic_energy_and_motion": "Al 64%, S 36%; stretches Al–S"}, {"frequency_cm-1": 479, "symmetry": "A1", "area_percent_of_strongest": 1, "kinetic_energy_and_motion": "Al 63%, S 37%; stretches Al–S"}, {"frequency_cm-1": 498, "symmetry": "B2", "area_percent_of_strongest": "<1", "kinetic_energy_and_motion": "Al 61%, S 38%; stretches Al–S"}], "optical_modes_by_where_symmetry_allows_them": {"Raman": "9A2", "Raman and infrared": "17A1 + 8B1 + 17B2"}, "mean_electronic_permittivity": 5.86}, "ground_state": {"method": "r²SCAN", "program": "dft", "energy_above_hull_meV_per_atom": 12, "magnetic_order": "none"}, "notes_on_the_results": {"notes": ["Its lines under 50 cm⁻¹ aren't counted among the strongest, in the shares or in the efficiencies. They lie close to the laser's own line, and their areas go nearly as the inverse square of an unsure frequency. As calculated, and in percent of the strongest line above 50 cm⁻¹, those areas are 33 at 38 and 14 at 44 cm⁻¹.", "In the vibration at 289 cm⁻¹, with the largest move of an atom taken as 0.1 Å, the first-order changes of length include +0.02 to +0.11 Å for Bi–S (2.60 to 2.91 Å long, and changing most at 2.60) and −0.04 to +0.01 Å for Sr–S (3.01 to 3.60 Å long, and changing most at 3.02).", "For the three strongest lines above 50 cm⁻¹, the sites with at least 15% of the kinetic energy are: S4 (63%) in the A1 line at 289 cm⁻¹; S1 (42%), S3 (27%) and S5 (22%) in the A1 line at 311 cm⁻¹; S3 (32%), S2 (17%) and S1 (17%) in the A2 line at 150 cm⁻¹. An element's sites are numbered in the structure's order.", "With a least direct gap of only 2.60 eV in r²SCAN, the Raman strengths are rough, and in our test a gap of 1.2 eV gave ZnO the wrong strongest line. They grow fast as a gap narrows, so any error in the gap shows in them, and a laser of 2.33 eV that is near the real gap, or above it, gives other strengths, by resonance."]}, "run_times": {"this_property": ["r²SCAN DFPT Γ-point phonons, permittivity and Born charges with their ground state (18 atoms, 40 k-points, further k-points of its own for the field's response): 96 s on 16 vCPUs (AMD EPYC).", "r²SCAN DFPT Raman tensors and χ⁽²⁾ with their ground state (18 atoms, 24 k-points, 162-point k-mesh for the density and further k-points of its own for the field's response): 5.5 min on 16 vCPUs (AMD EPYC).", "Together these used 1.9 vCPU-hours."]}}